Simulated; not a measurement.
{"formula": "(NH4)2CrF5·6H2O", "space_group": "P-3c1", "property": "band gap", "method": {"name": "HSE06, without phonons or spin–orbit coupling", "program": "dft", "known_error": "In our tests on 44 magnetic insulators of 3d metals, HSE06 missed the measured gap, mostly an edge of absorption, by 0.7 eV on average, and was usually too wide."}, "notes": ["Excitations within a partly filled d shell can absorb light far below this gap.", "The remaining notes are on the crystal's structure and ground state.", "r²SCAN+U+rVV10 can choose the wrong magnetic order, or give one to a crystal that really has none."], "caution": "The crystal's structure or ground state is in some doubt; see the notes after the results.", "values": {"band_gap_eV": 6.0, "gap_type": "direct", "valence_top_at": "M", "conduction_bottom_at": "M", "least_direct_gap_eV": 6.0, "sizes_of_the_largest_moments_within_atomic_spheres_μB": {"Cr": 2.49}}, "structure": {"cell": {"a": 6.799, "c": 13.342}, "sites": [["N", "4d", "1/3", "2/3", 0.1744], ["H", "4d", "1/3", "2/3", 0.097], ["H", "12g", 0.115, 0.2564, 0.3452], ["H", "12g", 0.176, 0.4189, 0.9389], ["H", "12g", 0.2059, 0.5109, 0.2002], ["Cr", "2b", 0, 0, 0], ["O", "12g", 0.0743, 0.263, 0.9116], ["F", "4d", "1/3", "2/3", 0.47], ["F", "6f", 0.2684, 0, 0.25]], "relaxed_in": "r²SCAN+U+rVV10 (U = 1 eV on Cr)", "starting_structure": "a calculated one from the Materials Project"}, "ground_state": {"method": "r²SCAN+U+rVV10", "program": "dft", "energy_above_hull_meV_per_atom": 4, "band_gap_eV": 4.29, "magnetic_order": "ferromagnetic", "kind_of_order_is_decided_in_this_method": false}, "notes_on_the_results": {"notes": ["Both edges belong to the majority spin.", "The valence bands are as high at Γ, to within 0.01 eV.", "The remaining notes are on the crystal's structure and ground state.", "The magnetic order is undecided, since the lowest states are too close to rank with confidence.", "The gap depends on the order: in r²SCAN+U+rVV10 and on the same k-points, another state, with opposed spins and no net moment, has a gap that is 0.07 eV wider."]}, "run_times": {"this_property": ["HSE06 single point with band energies (68 atoms, 18 k-points, bands at 2 k-points, spin-polarised): 71 s on 16 vCPUs (Intel Xeon)."]}}